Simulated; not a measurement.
{"formula": "Li2PtGa2", "space_group": "R-3m", "property": "relaxed structure and formation energy", "method": {"name": "r²SCAN", "program": "dft", "known_error": "On alloys and other crystals with few anions or none in our tests, it missed measured formation enthalpies by 0.05 eV per atom and volumes by 1.5% on average. Its competing phases and elements may have used any of our builds. Put on one zero, their energies agreed within 0.13 meV per atom in nine of ten, but about one magnetic run in fifty ended in another state."}, "notes": ["A learned potential took the relaxation's first steps, and DFT finished it. No distortion of lower symmetry was looked for, except any that an order of spins or orbitals brings, so the crystal may be unstable against one.", "The values with spin–orbit coupling rest on a further run, with no atom moved. All the others leave it out.", "The hull is built from a list of measured and predicted phases of these elements, in the same method. Most of those were relaxed by a learned potential and then loosely by DFT, which in a few left the potential's cell as it was.", "In our tests the cohesive energies of 22 transition metals missed by 0.4 eV per atom on average, and a compound carries its elements' errors in proportion.", "The states at the Fermi level are averaged over about 0.1 eV.", "The formation energy is relative to bcc Li, fcc Pt and α-Ga.", "Our list of phases has no other structure of this formula, so none was compared."], "values": {"formation_energy_eV_per_atom": -0.671, "energy_above_hull_meV_per_atom": 0, "cohesive_energy_eV_per_atom": 3.57, "band_gap_eV": 0.0, "states_at_fermi_level_per_eV_per_atom": 0.24, "unenhanced_sommerfeld_coefficient_mJ_per_K2_per_mol_of_atoms": 0.58, "density_g_per_cm3": 8.23, "volume_Å3_per_atom": 14.06, "magnetic_order": "none", "formation_energy_with_spin_orbit_eV_per_atom": -0.662, "band_gap_with_spin_orbit_eV": 0.0, "states_at_fermi_level_with_spin_orbit_per_eV_per_atom": 0.25, "dimensions_of_bonding": 3, "is_polar": false, "nearest_neighbours_Å": {"Li–Li": 2.6, "Pt–Ga": 2.6}, "neighbours": {"Li": "3 Li at 2.60 Å, 7 Ga (3 at 2.63, 1 at 2.68 and 3 at 3.06 Å) and 4 Pt (1 at 2.69 and 3 at 3.05 Å)", "Pt": "6 Ga at 2.60 Å and 8 Li (2 at 2.69 and 6 at 3.05 Å)", "Ga": "3 Pt at 2.60 Å, 7 Li (3 at 2.63, 1 at 2.68 and 3 at 3.06 Å) and 4 Ga (1 at 2.78 and 3 at 3.00 Å)"}, "lowest_mixture_of_other_formulas": [{"formula": "Li3Pt2Ga3", "space_group": "R3m", "share_of_atoms": 0.768, "formation_energy_eV_per_atom": -0.708, "structure_is_from": "Alexandria"}, {"formula": "Li11Ga12", "space_group": "Pm", "share_of_atoms": 0.184, "formation_energy_eV_per_atom": -0.379, "structure_is_from": "our own calculations"}, {"formula": "Li3PtGa2", "space_group": "I4_1/amd", "share_of_atoms": 0.048, "formation_energy_eV_per_atom": -0.599, "structure_is_by_analogy": true}], "energy_above_that_mixture_meV_per_atom": -29}, "structure": {"cell": {"a": 4.246, "c": 13.512}, "sites": [["Li", "6c", 0, 0, 0.1989], ["Pt", "3a", 0, 0, 0], ["Ga", "6c", 0, 0, 0.3972]], "relaxed_in": "r²SCAN", "before_relaxation": {"source": "a calculated one from the Alexandria database", "space_group": "R-3m", "cell": {"a": 4.281, "c": 13.664}, "sites": [["Li", "6c", 0, 0, 0.1995], ["Pt", "3a", 0, 0, 0], ["Ga", "6c", 0, 0, 0.3992]]}}, "notes_on_the_results": {"notes": ["The relaxed crystal is itself among the listed phases, one from Alexandria.", "No moments survive from a start with parallel spins."]}, "run_times": {"relaxation_and_ground_state": ["The learned potential PET-MAD, first guess at the structure, which DFT may not use (5 atoms): 13 s on 4 vCPUs (AMD EPYC).", "r²SCAN single point, 4 runs (5 atoms): from 6 s (162 k-points, spin-polarised) to 18 s (1,600 k-points) on 4 vCPUs (Intel Xeon), summing to 48 s.", "r²SCAN relaxation (5 atoms, 675 k-points, 6 steps): 10 s on 4 vCPUs (Intel Xeon).", "r²SCAN single point with band energies (5 atoms, 675 k-points, bands at 317 k-points): 12 s on 4 vCPUs (Intel Xeon).", "r²SCAN single point with density of states (5 atoms, 245 k-points, 1,960-point k-mesh for the density of states): 14 s on 4 vCPUs (Intel Xeon).", "r²SCAN+SOC single point with density of states (5 atoms, 245 k-points, 1,960-point k-mesh for the density of states): 12 s on 16 vCPUs (Intel Xeon).", "Together these used 9.7 vCPU-minutes."]}}